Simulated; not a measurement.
{"formula": "SnB2S4", "space_group": "Cccm", "property": "elastic stiffness", "method": {"name": "r²SCAN, from the stresses under small strains with the atoms relaxed, at 0 K", "program": "dft", "known_error": "In our tests of r²SCAN on semiconductors and insulators without moments, the bulk modulus was typically 6% from the measured one (167 crystals), and the shear modulus 4%, mostly too high (57)."}, "notes": ["The values leave out spin–orbit coupling.", "The remaining notes are on the crystal's structure and ground state.", "The gap in r²SCAN is typically 20 to 30% too narrow, by our tests."], "caution": "Some of these results are doubtful; see the notes after them.", "structure": {"cell": {"a": 5.167, "b": 10.068, "c": 10.076}, "sites": [["Sn", "4a", 0, 0, 0.25], ["B", "8l", 0.0004, 0.2542, 0], ["S", "8k", 0.25, 0.25, 0.1428], ["S", "8l", 0.2439, 0.8923, 0]], "relaxed_in": "r²SCAN", "starting_structure": "a calculated one, made by putting other elements into a structure from the Materials Project or the Crystallography Open Database and relaxing it with the learned potential PET-OMat"}, "values": {"bulk_modulus_GPa": null, "shear_modulus_GPa": null, "young_modulus_GPa": null, "poisson_ratio": null, "elastically_stable": null, "elastic_constants_GPa": null, "density_g_per_cm3": 3.4}, "ground_state": {"method": "r²SCAN", "program": "dft", "energy_above_hull_meV_per_atom": 47, "magnetic_order": "none"}, "notes_on_the_results": {"notes": ["A strain of about 1% moves atoms by up to 0.30 Å, too far for the stresses to be taken as linear in it, so there are no reliable elastic constants. The crystal is very soft along that motion, or unstable. Atoms of the site Sn move furthest, one of them roughly along b, under the strain ε₂ = +1%, ε₅ = −1.5% (x along a and y in the plane of a and b).", "A linear fit to the stresses all the same gives, in GPa, C₁₁ = 172, C₁₂ = 18.1, C₁₃ = 23.3, C₂₂ = 47.4, C₂₃ = 18.4, C₃₃ = 80.1, C₄₄ = 20.9, C₅₅ = −7.6, C₆₆ = 32.0 (atoms relaxed under strains of about 1%, x along a and y in the plane of a and b). By those the crystal would be mechanically unstable. These numbers may be far off, and don't count as results.", "The remaining notes are on the crystal's structure and ground state.", "Another structure of this formula, one built by analogy with a form of SrB₂S₄, in space group P2_1/c, lies 27 meV per atom below the crystal."]}, "run_times": {"this_property": ["r²SCAN relaxation in a fixed cell for the elastic constants, 5 runs (14 atoms, 80 k-points): from 16 s to 29 s (both of those: 4 steps) on 4 vCPUs, summing to 1.9 min.", "r²SCAN relaxation in a fixed cell for the elastic constants (14 atoms, 80 k-points, 7 steps): 10 s on 16 vCPUs (AMD EPYC).", "Together these used 10 vCPU-minutes."]}}